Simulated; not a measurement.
{"formula": "BaAu2GeS4", "space_group": "C222_1", "property": "electric field gradients and quadrupole couplings", "method": {"name": "r²SCAN", "program": "dft", "known_error": "These runs use's own PAW data, which differ from the ground state's."}, "notes": ["The gradients are for atoms at rest. Vzz is the tensor's principal value of largest size. A coupling is the size of eQVzz/h, for the isotope's tabulated quadrupole moment Q (Stone, IAEA, INDC(NDS)-0833, 2021). A site's number counts its element's sites in the structure's order.", "Spin–orbit coupling is left out, which can move the gradients at and beside Au. In our tests it moved some heavy elements' by next to nothing, and Bi's in Bi₂Se₃ by over half.", "The remaining notes are on the crystal's structure and ground state.", "The gap in r²SCAN is typically 20 to 30% too narrow, by our tests."], "caution": "Some of these results are doubtful; see the notes after them.", "structure": {"cell": {"a": 6.471, "b": 11.122, "c": 11.096}, "sites": [["Ba", "4b", 0, 0.2272, 0.25], ["Au", "8c", 0.0207, 0.0925, 0.5932], ["Ge", "4a", 0.4791, 0, 0], ["S", "8c", 0.1806, 0.335, 1], ["S", "8c", 0.2167, 0.4903, 0.3324]], "relaxed_in": "r²SCAN", "starting_structure": "a guess, made by putting other elements into another crystal's structure, and relaxing or resizing it with learned potentials"}, "values": {"sites": {"Ba": {"Vzz_1e21_V_per_m2": 7.02, "asymmetry": 0.21, "isotope": "137Ba", "quadrupole_coupling_size_MHz": 40.0, "highest_NQR_line_MHz": 20.2}, "Au": {"Vzz_1e21_V_per_m2": -47.0, "asymmetry": 0.18, "Vzz_axis": "towards a neighbouring S", "isotope": "197Au", "quadrupole_coupling_size_MHz": 622, "highest_NQR_line_MHz": 313}, "Ge": {"Vzz_1e21_V_per_m2": 1.04, "asymmetry": 0.18, "isotope": "73Ge", "quadrupole_coupling_size_MHz": 4.91, "highest_NQR_line_MHz": 0.816}, "S1": {"Vzz_1e21_V_per_m2": -13.1, "asymmetry": 0.9, "isotope": "33S", "quadrupole_coupling_size_MHz": 21.9, "highest_NQR_line_MHz": 12.3}, "S2": {"Vzz_1e21_V_per_m2": 13.6, "asymmetry": 0.89, "isotope": "33S", "quadrupole_coupling_size_MHz": 22.8, "highest_NQR_line_MHz": 12.8}}}, "ground_state": {"method": "r²SCAN", "program": "dft", "energy_above_hull_meV_per_atom": 0, "magnetic_order": "none"}, "notes_on_the_results": {"notes": ["By Löwdin's projections in the DFT code, Au's d orbitals hold 9.68 electrons, and dxy + dx²−y² − (dxz + dyz)/2 − dz² is +0.22, with z along the axis of Vzz. These counts move charge from anions to cations, so they compare only between sites with like neighbours, and to about 0.03 electron. A positive imbalance makes Vzz more positive, but uneven p orbitals, which aren't counted, often outweigh it.", "The gradient at Au is less sure than the known error says. Those of linear gold(I) were 11 to 38% too small, and those of square-planar gold(III) up to 1.9 mm/s off, most of all where the measured one is near zero.", "Where the asymmetry is near 1, Vzz's sign and axis say little."]}, "run_times": {"this_property": ["r²SCAN single point with electric field gradients (16 atoms, 108 k-points): 29 s on 4 vCPUs (Intel Xeon).", "r²SCAN single point (16 atoms, 108 k-points): 40 s on 4 vCPUs (AMD EPYC).", "Together these used 4.6 vCPU-minutes."]}}